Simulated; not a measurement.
{"formula": "SrGaS3", "space_group": "P-1", "property": "orbital make-up of the electronic states", "method": {"name": "r²SCAN, with Löwdin's projections of the states", "program": "our DFT code", "known_error": "In our tests on 61 crystals, our DFT code and VASP agreed within 0.05 eV on a centre and 1 point on a share nine times in ten, but another choice of orbitals often changes a share by 10 to 60% of itself, and typically moves a centre by 0.1 eV, or by 0.3 for an early metal's d and 0.7 for a metal's p."}, "notes": ["Our DFT code projects the states on free atoms' orbitals, made orthogonal by Löwdin's method, and our own script averages over energy, so counts and shares are approximate.", "A shell's centre is the mean energy of the middle 80% of its filled states, over all its element's atoms, and its marks are the means around their 10% and 90% points. Its count includes its share of the bonds, so a formally empty shell has one too.", "Energies are from the valence-band top, and states are counted down to −17 eV. A shell may have gaps between its marks, so its centre is a mean and needn't be a level. Weight in a distant band can pull a mark far out, and the centre too.", "The shares of the highest filled and the lowest empty state are means over any states that are degenerate with them. Those within 0.3 eV can differ, since a flatter band nearby can outweigh that state.", "The rest of the states lies in shells that aren't named, such as most elements' outer s, or in no orbital, as between the atoms. Most metals' empty p shells aren't projected on, so their neighbours' counts and shares take in part of that weight.", "The empty d shell of Sr is projected on for the shares, and not for the counts.", "The d shell of Sr is wide enough to take in part of the neighbours' states, so its weight in the filled states can be too high.", "The remaining notes are on the crystal's structure and ground state.", "The gap in r²SCAN is typically 20 to 30% too narrow, by our tests."], "values": {"filled_shells": {"Ga 4s": {"electrons_per_atom": 1.0, "centre_eV": -7.47, "lower_mark_eV": -13.3, "upper_mark_eV": -4.2}, "Ga 4p": {"electrons_per_atom": 1.7, "centre_eV": null, "lower_mark_eV": null, "upper_mark_eV": -1.8}, "S 3p": {"electrons_per_atom": 4.8, "centre_eV": -2.19, "lower_mark_eV": -5.1, "upper_mark_eV": -0.6}}, "shares_within_0.3_eV_of_the_valence_band_top_percent": {"S 3p": 91, "Sr 4d": 4, "Ga 4p": 1, "the rest": 3}, "shares_within_0.3_eV_of_the_conduction_band_bottom_percent": {"S 3p": 63, "Sr 4d": 8, "Ga 4s": 6, "Ga 4p": 5, "the rest": 18}, "shares_of_the_highest_filled_state_percent": {"S 3p": 91, "Sr 4d": 4, "Ga 4p": 1, "the rest": 3}, "shares_of_the_lowest_empty_state_percent": {"S 3p": 54, "Ga 4p": 7, "Sr 4d": 6, "Ga 4s": 5, "the rest": 28}}, "structure": {"cell": {"a": 4.59, "b": 7.247, "c": 7.345, "alpha": 81.73, "beta": 84.58, "gamma": 85.36}, "sites": [["Sr", "2i", 0.2412, 0.3371, 0.3013], ["Ga", "2i", 0.0532, 0.1333, 0.8158], ["S", "2i", 0.1812, 0.9199, 0.4417], ["S", "2i", 0.2345, 0.8357, 0.9166], ["S", "2i", 0.288, 0.386, 0.7034]], "relaxed_in": "r²SCAN", "starting_structure": "a calculated one from the Alexandria database"}, "ground_state": {"method": "r²SCAN", "program": "our DFT code", "energy_above_hull_meV_per_atom": 81, "magnetic_order": "none"}, "notes_on_the_results": {"notes": ["Part of Ga 4p lies far down, among the s bands, which pull its lower mark down to −13.1 eV, and can pull its centre too, which comes out at −6.20 eV, so neither is given as a value."]}, "run_times": {"this_property": ["Our DFT code, r²SCAN single point with density of states, 2 runs (10 atoms, 96 k-points, 768-point k-mesh for the density of states): 38 to 51 s each on 16 vCPUs (Intel Xeon).", "Of these, the runs added for the analysis of the shells (methods run: r²SCAN) used 14 vCPU-minutes.", "Of these, the runs added for the analysis of the band edges (methods run: r²SCAN) used 10 vCPU-minutes.", "A calculation may also rest on runs that weren't added for it."]}}